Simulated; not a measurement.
{"material": "amorphous Al₇₀Mg₂₄La₆ oxide", "nominal_atomic_percent": {"Al": 29.41, "La": 2.52, "Mg": 10.08, "O": 57.98}, "how_its_cells_were_made": "The learned potential PET-MAD-S 1.6 cooled 6 melts of about 100 atoms (starting temperature 3100 to 3700 K) at 67 to 82 K/ps, with its pressure corrected to DFT's, to 45% of their starting temperature, and then to 300 K in a few ps. VASP, in r²SCAN+rVV10 without spin, then relaxed each glass's atoms and volume at 0 K. Springs kept the hot anions from pairing. So fast a quench leaves more disorder than a real glass has, and the composition may really crystallise or unmix.", "cells": 6, "density": {"method": "The volume that VASP's r²SCAN+rVV10 gave after the learned potential's quench.", "known_error": "It was 4% from the measured density (root mean square) in 45 oxide glasses and dense films.", "g_per_cm3": 3.38}, "thermal_conductivity": {"method": "Calculated by the harmonic theory of Allen and Feldman, in r²SCAN+rVV10 without spin, by our plane-wave PAW DFT code. That relaxed each cell's atoms again at its volume, to 0.003 eV/Å, and found its force constants by perturbation theory, at 500 eV and Γ. They were interpolated to 4×4×4 wavevectors, with the long-ranged forces of the Born charges. A mode's diffusivity sums its couplings to the others by the heat flux, and we gave that sum's delta function a Gaussian's standard deviation of 1.4 to 1.5 meV, which is four spacings of the lower half of the modes. The modes have Bose–Einstein statistics, and the structure is frozen at every temperature. Anharmonicity, the long free paths of sound waves, any electrons' heat and a film's interfaces are left out.", "known_error": "It usually reads low, and it failed its check on films. For about 55 bulk oxide glasses at room temperature, it gave a median 0.8 of the measured value, and 0.65 to 1.1 for eight in ten. About a quarter of those were measured as diffusivities, which we multiplied by our own heat capacities. For 19 oxide and nitride films the median was 0.8 too, but that range was 0.5 to 1.6, and it predicted the changes between one laboratory's films no better than assuming none. In–Zn and In–Ga–Zn oxides read 0.45 to 0.75, and no oxide of Hf or Zr could be checked. Other temperatures are nearly unchecked, and the cold values can be much lower still, as Si₃N₄'s was at 100 K.", "numerical_tests": "In tests on three to fourteen oxide cells each, other k-points, a higher cutoff or HSE06 moved the value at 300 K by under 2%. Twice the atoms moved Al₂O₃'s by 2%, and SiO₂'s by −1 ± 8%. VASP's force constants, with our own sum, agreed within 3% in two cells.", "cautions": ["Some of these results are doubtful; see the notes after them."], "at_300_k_w_per_m_k": 1.33, "its_standard_error_over_the_cells": 0.03, "by_cell_at_300_k_w_per_m_k": {"1": 1.25, "2": 1.38, "3": 1.26, "4": 1.43, "5": 1.37, "6": 1.32}, "thermal_diffusivity_at_300_k_mm2_per_s": 0.544, "by_temperature_w_per_m_k": {"100 K": 0.52, "150 K": 0.82, "200 K": 1.05, "250 K": 1.21, "300 K": 1.33, "400 K": 1.49, "500 K": 1.57, "600 K": 1.63}, "notes_on_the_results": {"cautions": ["In cell 3, some interpolated modes away from Γ are imaginary, and are left out."]}}, "minimum_thermal_conductivity": {"method": "Cahill and Pohl's formula, for comparison, with the speeds of sound from Voigt's averages of VASP's r²SCAN+rVV10 elastic constants. For those a learned potential proposed how the ions follow a strain.", "known_error": "For about 75 oxides and nitrides, the value at 300 K was a median 1.0 times the measured one, and 0.7 to 1.6 for eight in ten. Such cells' Young's moduli average about a fifth under the measured ones, so the speeds are probably a tenth low.", "longitudinal_and_transverse_speeds_km_per_s": [7.44, 4.08], "at_300_k_w_per_m_k": 1.3, "at_high_temperature_w_per_m_k": 1.7}, "thermodynamics": {"method": "Our harmonic sums over the same r²SCAN+rVV10 modes of our DFT code, at constant volume.", "known_error": "They weren't checked against measurements. They leave out anharmonicity, expansion, the glass transition and the configurational entropy.", "heat_capacity_j_per_g_k": {"100 K": 0.224, "150 K": 0.385, "200 K": 0.525, "250 K": 0.638, "300 K": 0.725, "400 K": 0.844, "500 K": 0.914, "600 K": 0.958}, "vibrational_entropy_at_300_k_j_per_k_and_mole_of_atoms": 14.5, "zero_point_energy_mev_per_atom": 85.0}, "vibrations": {"method": "Our sums over the same harmonic r²SCAN+rVV10 modes and Allen–Feldman diffusivities of our DFT code, with the cells pooled. A participation ratio is 1 where all atoms share a mode's energy equally.", "known_error": "They weren't checked against measurements. In four cells of various glasses, VASP's wavenumbers agreed within about 5 cm⁻¹ (root mean square). So small a cell describes the lowest band poorly, and overstates a localised mode's participation ratio.", "columns": ["per cent of the modes", "their mean diffusivity in mm²/s", "per cent of the conductivity at 300 K", "their mean participation ratio at Γ", "per cent of the infrared intensity at Γ, by the Born charges of every cell"], "by_wavenumber_per_cm": {"0 to 50": [0.4, 1.812, 2.0, 0.1, 0.0], "50 to 100": [3.1, 0.818, 6.8, 0.17, 0.8], "100 to 150": [5.2, 0.692, 9.5, 0.34, 1.2], "150 to 200": [6.7, 0.664, 11.4, 0.47, 1.7], "200 to 250": [7.6, 0.648, 12.2, 0.48, 2.6], "250 to 300": [7.7, 0.641, 11.7, 0.48, 3.8], "300 to 350": [7.6, 0.609, 10.4, 0.49, 4.3], "350 to 400": [7.3, 0.546, 8.4, 0.5, 5.0], "400 to 450": [7.0, 0.512, 7.0, 0.47, 7.3], "450 to 500": [6.5, 0.464, 5.4, 0.45, 7.0], "500 to 550": [6.0, 0.404, 4.0, 0.42, 8.6], "550 to 600": [5.6, 0.337, 2.9, 0.38, 9.0], "600 to 650": [5.2, 0.303, 2.1, 0.35, 7.1], "650 to 700": [5.2, 0.28, 1.8, 0.31, 10.9], "700 to 750": [4.7, 0.274, 1.4, 0.3, 9.3], "750 to 800": [4.3, 0.24, 1.0, 0.25, 7.7], "800 to 850": [4.2, 0.243, 0.9, 0.23, 6.3], "850 to 900": [3.3, 0.274, 0.7, 0.18, 4.7], "900 to 950": [2.0, 0.238, 0.3, 0.1, 1.9], "950 to 1000": [0.6, 0.15, 0.0, 0.04, 0.7]}}, "dielectric_response": {"method": "Perturbation theory in r²SCAN+rVV10 by our DFT code, on a shifted 2×2×2 mesh, with the ions' part from the harmonic modes at Γ. One soft mode can dominate that part in a cell, so these are medians over every cell.", "known_error": "These weren't themselves checked against measurements. In 356 oxide cells both constants were a median 2% above those of a method in VASP, whose static constant erred by about 25% against measured oxides. That one was 1.6 to 1.8 times too high for five of nine films with much La or Zr, and only 0.4 to 0.6 of the four highest measured constants, those of Nb₂O₅, SrTa₂O₆, LaLuO₃ and a bismuth borate.", "electronic_dielectric_constant": 2.9, "static_dielectric_constant": 9.91, "mean_born_charges_e": {"Al": 2.68, "La": 3.85, "Mg": 2.02, "O": -1.88}}, "run_times": ["r²SCAN+rVV10 relaxation, perturbation theory with a field and Allen–Feldman sums in our DFT code, 6 runs (100 to 102 atoms): 329 to 422 s each on 16 vCPUs (AMD EPYC)."]}